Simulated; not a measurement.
{"material": "amorphous C₇₈Si₁₂N₁₀ at 2.851 g/cm³", "nominal_atomic_percent": {"C": 78.0, "N": 10.0, "Si": 12.0}, "how_its_cells_were_made": "Learned potentials (NEPs) cooled 6 melts of about 100 atoms (starting temperature 4600 to 5200 K) at 11 to 180 K/ps, at the stated density. Of several coolings of each, the amorphous one of lowest energy was annealed by the learned potential PET-MAD. The amorphous ones were 6 from NEP89. VASP, in r²SCAN+rVV10 without spin, then relaxed each glass's atoms at 0 K. Springs hindered gas molecules from forming while it was hot. The density is an input. So fast a quench leaves far more dangling bonds than a real film has, and the composition may really crystallise or unmix.", "caution": "Some of these results are doubtful; see the notes after them.", "cell": "Number 5 of 6. One cell's values scatter about the glass's.", "atoms_in_the_cell": {"C": 78, "N": 10, "Si": 12}, "structure": {"method": "A learned potential's quench, last relaxed in r²SCAN+rVV10 by our DFT code.", "cubic_cell_side_angstrom": 9.373, "positions_angstrom": {"C": [[2.4, 4.85, 1.03], [5.07, 6.75, 7.83], [6.4, 4.09, 5.51], [0.89, 8.54, 8.3], [8.24, 7.42, 5.66], [8.73, 5.88, 2.23], [5.41, 2.31, 4.15], [3.22, 1.2, 3.12], [1.37, 4.53, 5.69], [0.29, 7.35, 6.11], [3.96, 7.08, 6.84], [7.46, 2.18, 2.76], [2.88, 0.1, 8.96], [4.42, 2.4, 5.23], [8.58, 3.83, 4.43], [7.67, 4.31, 7.96], [5.18, 7.11, 0.8], [6.45, 3.63, 7.85], [7.97, 8.75, 4.88], [5.75, 3.23, 8.93], [3.07, 5.94, 3.95], [5.47, 7.71, 8.98], [5.88, 3.33, 6.64], [1.72, 6.22, 1.53], [3.11, 0.3, 1.99], [6.21, 3.58, 0.86], [3.31, 3.12, 5.01], [2.27, 3.36, 5.81], [5.04, 3.84, 1.8], [7.57, 4.97, 2.29], [4.42, 1.87, 3.1], [4.52, 5.87, 0.61], [4.67, 2.35, 8.84], [4.84, 2.46, 6.57], [3.13, 5.97, 6.73], [3.86, 4.9, 1.58], [6.15, 5.59, 5.6], [6.79, 6.05, 4.39], [0.88, 6.7, 3.88], [7.55, 3.62, 3.35], [9.33, 5.34, 9.32], [2.19, 7.63, 1.12], [1.59, 3.9, 1.91], [0.57, 4.16, 4.36], [1.8, 5.9, 3.1], [7.23, 7.39, 6.76], [6.44, 2.09, 1.6], [6.25, 6.45, 6.79], [1.44, 2.96, 9.19], [1.31, 4.45, 3.15], [4.24, 1.83, 0.66], [7.98, 6.59, 4.5], [1.1, 2.81, 1.18], [7.28, 4.52, 0.94], [6.38, 5.69, 2.98], [1.22, 6.84, 5.17], [4.92, 2.28, 1.85], [0.89, 5.03, 8.3], [3.17, 0.76, 7.57], [3.94, 5.03, 3.18], [8.04, 4.79, 9.21], [0.27, 5.91, 1.19], [8.51, 4.38, 6.84], [3.44, 0.72, 0.71], [1.99, 8.4, 9.27], [5.34, 4.57, 3.12], [6.76, 1.46, 4.03], [2.29, 5.81, 5.48], [4.21, 1.86, 7.65], [6.1, 3.68, 4.06], [0.63, 7.79, 7.28], [2.78, 8.32, 2.16], [3.28, 5.1, 7.95], [8.91, 6.78, 3.36], [2.17, 4.5, 8.88], [0.49, 4.71, 6.97], [7.91, 3.95, 5.64], [4.37, 5.65, 8.62]], "N": [[0.48, 0.38, 2.95], [0.75, 1.17, 5.52], [8.56, 0.89, 0.49], [5.16, 8.14, 3.64], [0.94, 2.19, 8.2], [6.16, 8.92, 8.87], [2.81, 8.82, 4.95], [5.47, 9.33, 6.09], [7.99, 0.89, 7.19], [7.26, 8.57, 2.02]], "Si": [[1.76, 0.63, 4.19], [8.57, 8.6, 3.15], [6.0, 7.42, 2.35], [9.22, 1.62, 1.9], [9.26, 0.79, 8.35], [3.49, 7.76, 3.78], [3.82, 8.84, 6.32], [8.36, 1.07, 5.48], [6.96, 0.4, 0.82], [6.74, 9.08, 7.26], [6.2, 9.15, 4.54], [1.79, 1.86, 6.73]]}}, "density": {"method": "It's an input.", "g_per_cm3": 2.85}, "pressure": {"method": "The static pressure at that density, in r²SCAN+rVV10 by our DFT code.", "known_error": "It was within 1.5 GPa of VASP's in 19 films. It depends on the quench, and isn't a prediction of a deposited film's stress.", "gpa": 7.5}, "thermal_conductivity": {"method": "Calculated by the harmonic theory of Allen and Feldman, in r²SCAN+rVV10 without spin, by our plane-wave PAW DFT code. That relaxed the cell's atoms again at its volume, to 0.003 eV/Å, and found its force constants by perturbation theory, at 500 eV and the k-point (¼, ¼, ¼). They were interpolated to 4×4×4 wavevectors. The long-ranged forces of the Born charges are left out in this cell, where the filled and empty levels at that k-point, which may be a defect's, lie within 0.5 eV, and the levels there are smeared by 0.05 eV. A mode's diffusivity sums its couplings to the others by the heat flux, and we gave that sum's delta function a Gaussian's standard deviation of 2.5 meV, which is four spacings of the lower half of the modes. The modes have Bose–Einstein statistics, and the structure is frozen at every temperature. Anharmonicity, the long free paths of sound waves, any electrons' heat and a film's interfaces are left out.", "known_error": "It failed its check, and can read far too low. For 17 films of silicon nitride, silicon and carbon at room temperature, it gave a median 0.7 of the measured value, and 0.4 to 1.0 for eight in ten. It told them apart no better than one constant does. Hydrogenated silicon came out at a third of the measured value, and a bulk diamond-like carbon at under a tenth. Three carbon films read 0.8 to 1.5 at room temperature, and 0.4 to 0.9 at 100 K.", "cautions": ["Some of these results are doubtful; see the notes after them."], "at_300_k_w_per_m_k": 1.76, "along_x_y_and_z_at_300_k_w_per_m_k": [1.78, 1.2, 2.31], "by_temperature_w_per_m_k": {"100 K": 0.474, "150 K": 0.856, "200 K": 1.21, "250 K": 1.51, "300 K": 1.76, "400 K": 2.13, "500 K": 2.36, "600 K": 2.52}, "notes_on_the_results": {"cautions": ["In this cell, halving or doubling the Gaussian changes the value at 100 K by 22%."]}}, "notes_on_the_results": {"caution": ["Some or all of this glass's cells have partly unmixed, into domains about as wide as a cell. So the values can depend on the cell's size, and needn't be a uniform glass's."]}, "run_times": ["r²SCAN+rVV10 relaxation, perturbation theory and Allen–Feldman sums in our DFT code (100 atoms): 344 s on 16 vCPUs (AMD EPYC)."]}